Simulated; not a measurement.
{"formula": "Cd5ZnO6", "space_group": "C2/m", "property": "surface energy and band edges", "of": {"face": "(1 1 -1)", "termination": "O, with 2 Cd at 0.54 Å beneath it as cut"}, "method": {"name": "r²SCAN on a slab, with HSE06 for the band edges that are marked so", "program": "dft", "known_error": "In our tests on ten faces, ionisation energies were on average 0.4 eV off in HSE06 and 0.8 in r²SCAN, and up to 1.1 and 1.7 too low (MgO), and seven faces' affinities 0.3 and 0.4 eV off on average, and up to 0.9 and 1.2; the surface energy is untested."}, "notes": ["The cut breaks 28.0 Cd–O (2.30 to 2.49 Å) bonds per nm², for the two new faces together.", "The slab is bare and stoichiometric. A learned potential (PET-OMat) chose its cut and starting positions, from which r²SCAN relaxed it, with its middle held. A reconstruction may have been missed.", "The remaining notes are on the crystal's structure and ground state.", "The gap of an oxide of Zn, Cd, In or tetravalent Sn in r²SCAN is often half the real one."], "values": {"surface_energy_J_per_m2": 1.16, "ionisation_energy_eV": 5.31, "electron_affinity_eV": 5.11, "ionisation_energy_hse06_eV": 5.87, "electron_affinity_hse06_eV": 4.85, "gap_at_face_eV": 0.2, "tensile_surface_stress_averaged_over_directions_N_per_m": 0.8, "outer_atoms_move_out_from_slab_middle_A": {"O": -0.14}}, "structure": {"cell": {"a": 5.679, "b": 9.861, "c": 5.672, "beta": 109.41}, "sites": [["Cd", "2a", 0, 0, 0], ["Cd", "4g", 0, 0.334, 0], ["Cd", "4h", 0, 0.1668, 0.5], ["Zn", "2d", 0, 0.5, 0.5], ["O", "4i", 0.2675, 0, 0.7306], ["O", "8j", 0.2413, 0.3411, 0.7446]], "relaxed_in": "r²SCAN", "starting_structure": "a calculated one from the Alexandria database", "slab": {"atoms": 60, "thickness_A": 21.0, "surface_cell": {"a": 5.69, "b": 6.56, "gamma": 106.8}}}, "ground_state": {"method": "r²SCAN", "program": "dft", "energy_above_hull_meV_per_atom": 43, "magnetic_order": "none"}, "run_times": {"this_property": ["The learned potential PET-OMat, first guess at the structure, which DFT may not use (12 atoms): 13 s on 4 vCPUs (AMD EPYC).", "The learned potential PET-OMat, screening and relaxations of candidate slabs, 3 runs (at most 128 atoms): from 75 s (1 face) to 8.2 min (17 faces) on 16 vCPUs (AMD EPYC), summing to 11 min.", "r²SCAN relaxation in a fixed cell (60 atoms, 9 k-points, cell with vacuum, 5 steps): 72 s on 16 vCPUs (Intel Xeon).", "r²SCAN relaxation in a fixed cell (60 atoms, 12 k-points, cell with vacuum, 5 steps): 3.1 min on 4 vCPUs (Intel Xeon Platinum 8488C).", "r²SCAN single point, 5 runs: from 19 s (12 atoms, 225 k-points) to 3.7 min (60 atoms, 15 k-points, cell with vacuum) on 4 vCPUs, summing to 6.2 min.", "r²SCAN relaxation in a fixed cell, 4 runs (cell with vacuum): from 33 s (36 atoms, 16 k-points, 5 steps) to 1.8 min (96 atoms, 12 k-points, 4 steps) on 16 vCPUs (AMD EPYC), summing to 4.2 min.", "r²SCAN single point, 7 runs (cell with vacuum): from 11 s (36 atoms, 9 k-points) to 1.7 min (96 atoms, 16 k-points) on 16 vCPUs (AMD EPYC), summing to 4.9 min.", "r²SCAN single point with band energies, 3 runs (cell with vacuum): from 73 s (60 atoms, 25 k-points, bands at 29 k-points) to 2.3 min (96 atoms, 15 k-points, bands at 14 k-points) on 16 vCPUs (AMD EPYC), summing to 5.5 min.", "r²SCAN single point with band energies (12 atoms, 5×5×5 k-mesh, bands at 1 k-point): 9 s on 4 vCPUs (AMD EPYC).", "HSE06 single point with band energies (12 atoms, 5×5×5 k-mesh, bands at 3 k-points): 27 s on 16 vCPUs (AMD EPYC).", "HSE06 single point with band energies (12 atoms, 5×5×5 k-mesh, bands at 1 k-point): 31 s on 16 vCPUs (AMD EPYC).", "HSE06 single point, 3 runs (cell with vacuum): from 47 s (36 atoms, 9 k-points) to 2.6 min (60 atoms, 6 k-points) on 16 vCPUs (AMD EPYC), summing to 5.8 min.", "Together these used 9.6 vCPU-hours.", "These runs were for 3 cuts of its faces together."]}}